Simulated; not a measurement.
{"formula": "HgZnS2", "space_group": "P3m1", "property": "spin–orbit splittings at the band edges", "method": {"name": "r²SCAN with spin–orbit coupling", "program": "dft", "known_error": "In our tests on 11 semiconductors with no atom heavier than tellurium, r²SCAN's split-off energies were typically 5% under the measured ones (in Carrier and Wei, arXiv:cond-mat/0403409), while its gaps are usually too narrow, and its spin splittings have had only one test against measurement (Sakano et al., arXiv:1205.3005)."}, "notes": ["The bands, and so the gap, were made self-consistent with spin–orbit coupling, with no atom moved."], "caution": "Some of these results are doubtful; see the notes after them.", "values": {"r²SCAN_gap_without_the_coupling_eV": 0.82, "r²SCAN_gap_with_the_coupling_eV": 0.8, "valence_top_at": "Γ", "conduction_bottom_at": "Γ", "valence_spin_splitting_meV": 0, "valence_spin_splitting_coefficient_α_eV_Å": "under 0.05", "conduction_spin_splitting_meV": 0, "conduction_spin_splitting_coefficient_α_eV_Å": 0.12}, "structure": {"cell": {"a": 3.967, "c": 6.634}, "sites": [["Hg", "1a", 0, 0, 0], ["Zn", "1b", "1/3", "2/3", 0.486], ["S", "1a", 0, 0, 0.3799], ["S", "1b", "1/3", "2/3", 0.8355]], "relaxed_in": "r²SCAN", "starting_structure": "a calculated one from the Open Quantum Materials Database"}, "ground_state": {"method": "r²SCAN", "program": "dft", "energy_above_hull_meV_per_atom": 56, "magnetic_order": "none"}, "notes_on_the_results": {"notes": ["r²SCAN's gap with the coupling, 0.80 eV, is well under HSE06's with spin–orbit coupling, 1.42, which can make the spin splittings many times too large.", "Without the coupling, neither edge is a threefold level that lies clear of the other bands, so no split-off energy is given.", "Spins at the valence edge: the band's two branches lie within 1 meV of each other. Near Γ they have no splitting that is linear in k, or one with a coefficient under 0.05 eV Å. The fit gives about 0.040, which is too small to be resolved here.", "Spins at the conduction edge: the band's two branches lie within 1 meV of each other. Near Γ they part by 2αk, with a linear coefficient α of 0.12 eV Å across [0 0 1] and next to nothing along it. The spins circle round the point at right angles to k, in Rashba's pattern. Their component along any one axis makes up at most 50% of their squared length, with each direction of k weighted by its splitting squared. Rashba's pattern makes up 100% of the spins' squared length, with the same weights.", "The remaining notes are on the crystal's structure and ground state.", "Another structure of this formula, one built by analogy in space group P-4m2, lies 22 meV per atom below the crystal.", "Without spin–orbit coupling, a narrow gap in r²SCAN of a compound of Sb, Te, Hg or Tl can be too wide as well as too narrow."]}, "run_times": {"this_property": ["r²SCAN+SOC single point with band energies (4 atoms, 196 k-points, with a search for the band edges over many further k-points): 7 s on 16 vCPUs (AMD EPYC)."]}}